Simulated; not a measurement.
{"material": "amorphous Nb₀.₉Ti₀.₁O₂.₄₅ on GaAs", "family": "amorphous insulators on silicon, germanium and other cubic channels", "design": {"channel": "GaAs", "host": "Nb", "guest": "Ti", "share": 0.1, "nitrogen": 0}, "what": "one cell of amorphous Nb₀.₉Ti₀.₁O₂.₄₅", "formula": "Nb26Ti3O71", "method": "Quenched from the melt with the learned potential PET-MAD, which also gave the vibrations, and relaxed with its cell in r²SCAN (our DFT code). The gap with vibrations is from one snapshot, so its difference from the gap at rest is noisy. A gap is at Γ. It passes over one filled level for every 20 anions, and up to as many empty ones that are spread over fewer than ten atoms. The number of empty levels that are passed over is 0 in r²SCAN, 0 in HSE06, and in dielectric-dependent PBE0 0 at rest and 2 in the snapshot. So those four gaps may not all end on the same level. With no empty level passed over in each, and the same filled ones, the gaps would be 3.46, 4.47, 5.22 and 4.70 eV. Our DFT code is version 0.2.0, and VASP is version 6.6.1, in our patched build r10. PET-MAD gives forces in two ways, as the gradient of its energy and by a quicker direct prediction, which needn't agree with it. This cell was quenched with the gradient, and the glasses in the method's own check against measurements with the direct forces. The optical permittivity is from r²SCAN in VASP.", "check_against_measurements": {"summary": "This method failed its check, against internal photoemission from one group on 12 channels and photoemission from seven groups on silicon. Between channels, a change in the insulator's conduction edge over the channel's valence edge was 0.68 eV off (root mean square), where 0.5 was allowed and predicting no change gives 0.70. A change of insulator was 0.69 eV off for electrons, against 0.64, and 0.87 for holes, against 0.92. Without silica, both were about twice as far off as predicting no change. Against internal photoemission, the conduction edges of insulators other than silica lay 0.5 eV too low on silicon, on average, and 0.5 eV too high on germanium. Barriers for holes were 0.7 eV too high on average, and Al₂O₃'s and HfO₂'s on silicon 0.9 to 2.3 eV too high. Nine of the alloy channels weren't compared, SiGe among them. The channel's gap, which the barrier for electrons subtracts, is unchecked, as are the density, the permittivity and the bonds.", "properties": {}}, "caveats": ["By our own rule, a cell is partly crystallised if its cations' strongest Bragg peak is over half a perfect crystal's. Glassy ones have 0.15 to 0.4 of it, and some lie between.", "The hybrid's gaps of these glasses can miss those of real films by about 2 eV either way. Silica's is 9.9 eV against a measured 8.9 (Afanas'ev and Stesmans, 2000)."], "quench_ps": 13.8, "partly_crystallised": false, "density_g_cm3": 3.634, "optical_permittivity_zz": 4.029, "gap_ev": {"r2scan": 3.458, "hse06": 4.474, "dielectric_dependent_pbe0": 5.218, "dielectric_dependent_pbe0_with_vibrations": 5.017}, "cations": {"Nb": {"anions_around": 5.308, "median_bond_angstrom": 1.928}, "Ti": {"anions_around": 5.0, "median_bond_angstrom": 1.895}}, "largest_force_left_ev_angstrom": 0.04, "structure_from_learned_potential": {"lattice_angstrom": [[11.93, 0.0, 0.0], [0.0, 11.93, 0.0], [0.0, 0.0, 11.93]], "sites_fractional": [["O", 0.5247, 0.8442, 0.2537], ["Ti", 0.4939, 0.9132, 0.4076], ["O", 0.086, 0.162, 0.368], ["O", 0.3237, 0.1808, 0.7398], ["Nb", 0.6663, 0.8535, 0.877], ["O", 0.7908, 0.9054, 0.3249], ["O", 0.7887, 0.6741, 0.4201], ["Nb", 0.2742, 0.7155, 0.3237], ["O", 0.4205, 0.6123, 0.6501], ["O", 0.0528, 0.434, 0.5858], ["Nb", 0.8383, 0.9593, 0.1792], ["O", 0.6917, 0.9202, 0.7331], ["O", 0.9762, 0.995, 0.2606], ["O", 0.7143, 0.6571, 0.174], ["O", 0.05, 0.4031, 0.9289], ["Nb", 0.1937, 0.1941, 0.2499], ["Nb", 0.0725, 0.4201, 0.7355], ["Nb", 0.0274, 0.8048, 0.5817], ["O", 0.8257, 0.4821, 0.5359], ["Nb", 0.2956, 0.9159, 0.57], ["O", 0.7999, 0.7941, 0.8983], ["O", 0.5778, 0.737, 0.7965], ["O", 0.9888, 0.4234, 0.3852], ["Nb", 0.7012, 0.4037, 0.4631], ["O", 0.7811, 0.09, 0.1228], ["O", 0.6212, 0.2739, 0.4126], ["O", 0.3809, 0.6018, 0.3997], ["O", 0.1193, 0.255, 0.1219], ["O", 0.2182, 0.9921, 0.6847], ["O", 0.4448, 0.3822, 0.6371], ["O", 0.7633, 0.195, 0.8091], ["O", 0.312, 0.6991, 0.1768], ["Nb", 0.4771, 0.2176, 0.3669], ["O", 0.1489, 0.183, 0.8934], ["O", 0.8435, 0.8416, 0.5733], ["O", 0.1712, 0.249, 0.5645], ["O", 0.54, 0.2842, 0.2082], ["O", 0.1984, 0.0406, 0.2281], ["O", 0.1825, 0.5892, 0.3425], ["O", 0.71, 0.4331, 0.1076], ["Nb", 0.0555, 0.3032, 0.4655], ["Nb", 0.7522, 0.1362, 0.956], ["Nb", 0.4282, 0.5033, 0.5342], ["O", 0.9607, 0.2998, 0.7467], ["O", 0.0285, 0.7345, 0.9432], ["O", 0.3459, 0.2129, 0.261], ["O", 0.1831, 0.342, 0.3407], ["O", 0.2254, 0.999, 0.4588], ["Nb", 0.2893, 0.4601, 0.3354], ["Nb", 0.3684, 0.5769, 0.065], ["O", 0.5524, 0.8221, 0.9972], ["O", 0.1521, 0.8246, 0.3138], ["O", 0.4605, 0.4418, 0.0231], ["O", 0.1826, 0.7887, 0.5743], ["O", 0.8401, 0.0748, 0.6292], ["O", 0.9192, 0.5475, 0.056], ["O", 0.9412, 0.9186, 0.0577], ["Nb", 0.5949, 0.7736, 0.1388], ["Nb", 0.5789, 0.3537, 0.0826], ["O", 0.9085, 0.1979, 0.9841], ["O", 0.9277, 0.6006, 0.2721], ["O", 0.3155, 0.4734, 0.1821], ["Nb", 0.9119, 0.5603, 0.4303], ["O", 0.4408, 0.9646, 0.5498], ["O", 0.9958, 0.6624, 0.5194], ["O", 0.8826, 0.9971, 0.8452], ["O", 0.0198, 0.9216, 0.4805], ["Nb", 0.3136, 0.2854, 0.628], ["O", 0.636, 0.2373, 0.9907], ["O", 0.6706, 0.0086, 0.9363], ["O", 0.3929, 0.2124, 0.4995], ["O", 0.1188, 0.96, 0.8964], ["O", 0.9282, 0.244, 0.524], ["O", 0.2207, 0.3837, 0.7396], ["Ti", 0.8363, 0.9417, 0.6987], ["O", 0.5074, 0.0636, 0.3568], ["O", 0.2817, 0.4452, 0.5186], ["Nb", 0.2421, 0.0591, 0.8282], ["O", 0.4292, 0.3951, 0.3784], ["Nb", 0.1041, 0.9707, 0.3462], ["O", 0.3601, 0.824, 0.4176], ["O", 0.9845, 0.8495, 0.7294], ["O", 0.7699, 0.4582, 0.3259], ["O", 0.358, 0.8242, 0.7231], ["O", 0.3726, 0.6395, 0.9131], ["Nb", 0.8373, 0.2281, 0.6689], ["Nb", 0.0495, 0.2581, 0.9805], ["Ti", 0.759, 0.8167, 0.4449], ["Nb", 0.8139, 0.5441, 0.1796], ["O", 0.5027, 0.6365, 0.1152], ["Nb", 0.05, 0.5818, 0.9618], ["O", 0.1888, 0.5731, 0.0219], ["O", 0.0513, 0.5654, 0.7977], ["O", 0.6106, 0.8427, 0.4673], ["O", 0.725, 0.3084, 0.6028], ["O", 0.354, 0.0121, 0.9038], ["Nb", 0.4283, 0.7043, 0.7773], ["O", 0.5907, 0.5029, 0.4963], ["Nb", 0.9838, 0.8893, 0.9101], ["O", 0.7297, 0.8601, 0.1178]]}, "structure_after_r2scan": {"lattice_angstrom": [[11.954, 0.329, 0.185], [0.329, 12.001, 0.273], [0.185, 0.273, 11.788]], "sites_fractional": [["O", 0.5158, 0.8373, 0.257], ["Ti", 0.4909, 0.9112, 0.4062], ["O", 0.0832, 0.1684, 0.3598], ["O", 0.3186, 0.1727, 0.7344], ["Nb", 0.6456, 0.8743, 0.8649], ["O", 0.8032, 0.897, 0.3391], ["O", 0.7937, 0.6739, 0.4497], ["Nb", 0.2772, 0.72, 0.3236], ["O", 0.4398, 0.5996, 0.6492], ["O", 0.0382, 0.4559, 0.5702], ["Nb", 0.8415, 0.9481, 0.1866], ["O", 0.6775, 0.963, 0.7295], ["O", 0.9739, 0.0061, 0.255], ["O", 0.7128, 0.6487, 0.1797], ["O", 0.0475, 0.4019, 0.9169], ["Nb", 0.2044, 0.1983, 0.2444], ["Nb", 0.0675, 0.4279, 0.7228], ["Nb", 0.0213, 0.8092, 0.588], ["O", 0.8204, 0.4724, 0.5322], ["Nb", 0.286, 0.915, 0.5656], ["O", 0.7861, 0.8184, 0.8646], ["O", 0.5685, 0.7625, 0.7808], ["O", 0.9935, 0.4253, 0.3741], ["Nb", 0.7042, 0.3846, 0.4595], ["O", 0.7823, 0.0802, 0.1252], ["O", 0.6196, 0.2601, 0.4215], ["O", 0.3835, 0.6032, 0.3978], ["O", 0.1251, 0.2638, 0.1186], ["O", 0.2083, 0.9908, 0.6857], ["O", 0.4426, 0.3692, 0.631], ["O", 0.772, 0.1984, 0.8127], ["O", 0.3109, 0.7041, 0.1737], ["Nb", 0.4825, 0.2157, 0.3624], ["O", 0.1516, 0.1725, 0.8982], ["O", 0.8363, 0.8482, 0.5946], ["O", 0.1622, 0.2597, 0.5654], ["O", 0.5524, 0.288, 0.2129], ["O", 0.2035, 0.0469, 0.2256], ["O", 0.184, 0.5975, 0.3475], ["O", 0.7158, 0.4388, 0.1004], ["Nb", 0.0533, 0.2998, 0.4552], ["Nb", 0.7618, 0.1266, 0.9591], ["Nb", 0.4314, 0.4975, 0.5298], ["O", 0.9619, 0.3077, 0.7383], ["O", 0.0189, 0.7273, 0.9384], ["O", 0.3557, 0.2125, 0.2501], ["O", 0.1926, 0.3392, 0.3405], ["O", 0.212, 0.0051, 0.457], ["Nb", 0.2858, 0.4618, 0.3388], ["Nb", 0.3788, 0.5817, 0.0647], ["O", 0.5557, 0.8254, 0.9998], ["O", 0.1543, 0.8338, 0.3116], ["O", 0.4692, 0.4467, 0.0214], ["O", 0.1754, 0.7919, 0.5721], ["O", 0.8685, 0.0751, 0.6453], ["O", 0.9306, 0.5374, 0.0683], ["O", 0.9428, 0.8932, 0.0703], ["Nb", 0.5977, 0.7715, 0.1435], ["Nb", 0.5926, 0.3582, 0.0817], ["O", 0.9142, 0.1992, 0.9914], ["O", 0.9111, 0.5981, 0.2905], ["O", 0.3177, 0.4819, 0.1836], ["Nb", 0.9227, 0.5562, 0.4536], ["O", 0.4292, 0.9636, 0.5459], ["O", 0.9919, 0.6708, 0.5346], ["O", 0.8802, 0.0051, 0.8694], ["O", 0.0094, 0.9222, 0.4759], ["Nb", 0.3103, 0.2829, 0.6226], ["O", 0.6502, 0.2413, 0.994], ["O", 0.6641, 0.0157, 0.9429], ["O", 0.3844, 0.21, 0.4925], ["O", 0.1234, 0.9509, 0.906], ["O", 0.9209, 0.2507, 0.5146], ["O", 0.215, 0.3847, 0.7321], ["Ti", 0.8295, 0.9459, 0.7166], ["O", 0.5128, 0.061, 0.3538], ["O", 0.2812, 0.45, 0.5186], ["Nb", 0.2433, 0.0486, 0.8257], ["O", 0.4293, 0.3942, 0.3758], ["Nb", 0.0989, 0.9781, 0.3427], ["O", 0.3558, 0.826, 0.4189], ["O", 0.9852, 0.86, 0.7399], ["O", 0.7691, 0.4278, 0.3167], ["O", 0.343, 0.8102, 0.7078], ["O", 0.3784, 0.6467, 0.9096], ["Nb", 0.8461, 0.2291, 0.6715], ["Nb", 0.0513, 0.2574, 0.9797], ["Ti", 0.7594, 0.8154, 0.4642], ["Nb", 0.8182, 0.5343, 0.1899], ["O", 0.5063, 0.6362, 0.1152], ["Nb", 0.0508, 0.5736, 0.9576], ["O", 0.1885, 0.5667, 0.0107], ["O", 0.0471, 0.5682, 0.7875], ["O", 0.6077, 0.84, 0.4719], ["O", 0.7213, 0.3003, 0.608], ["O", 0.3613, 0.9877, 0.8861], ["Nb", 0.432, 0.7015, 0.7662], ["O", 0.5912, 0.4895, 0.4821], ["Nb", 0.9896, 0.8871, 0.915], ["O", 0.7248, 0.859, 0.1364]]}, "run_times": ["r²SCAN and HSE06 on the channel's crystal in our DFT code (8 atoms): 46 s on 16 vCPUs (Intel Xeon).", "melt and quench of the insulator on the channel with PET-MAD, 10 runs (231 atoms): 1,111 to 4,476 s each on 16 vCPUs (AMD EPYC).", "r²SCAN relaxation of the stack in our DFT code, 10 runs (231 atoms): 419 to 980 s each on 16 vCPUs (AMD EPYC, Intel Xeon).", "melt, quench and vibrations of the glass with PET-MAD, on its energy's gradient, 6 runs (100 atoms): 3,524 to 3,792 s each on 4 vCPUs (AMD EPYC).", "r²SCAN relaxation of the glass in our DFT code, 6 runs (100 atoms): 214 to 524 s each on 16 vCPUs (AMD EPYC, Intel Xeon).", "levels of the glass in our DFT code, once with HSE06 and twice with dielectric-dependent PBE0, 6 runs (100 atoms): 259 to 1,019 s each on 16 vCPUs (AMD EPYC, Intel Xeon)."]}